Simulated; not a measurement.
{"formula": "SrRh2F11", "space_group": "I4/mcm", "property": "orbital make-up of the electronic states", "method": {"name": "r²SCAN, with Löwdin's projections of the states", "program": "our DFT code", "known_error": "In our tests on 61 crystals, our DFT code and VASP agreed within 0.05 eV on a centre and 1 point on a share nine times in ten, but another choice of orbitals often changes a share by 10 to 60% of itself, and typically moves a centre by 0.1 eV, or by 0.3 for an early metal's d and 0.7 for a metal's p."}, "notes": ["Our DFT code projects the states on free atoms' orbitals, made orthogonal by Löwdin's method, and our own script averages over energy, so counts and shares are approximate.", "A shell's centre is the mean energy of the middle 80% of its filled states, over all its element's atoms, and its marks are the means around their 10% and 90% points. Its count includes its share of the bonds, so a formally empty shell has one too.", "What a shell has below the lowest energy that is counted, as in the 2s bands of N, O and F, is left out, so its count can be short.", "Energies are from the valence-band top, and states are counted down to −12 eV. A shell may have gaps between its marks, so its centre is a mean and needn't be a level. Weight in a distant band can pull a mark far out, and the centre too.", "The shares of the highest filled and the lowest empty state are means over any states that are degenerate with them. Those within 0.3 eV can differ, since a flatter band nearby can outweigh that state.", "The rest of the states lies in shells that aren't named, such as most elements' outer s, or in no orbital, as between the atoms. Most metals' empty p shells aren't projected on, so their neighbours' counts and shares take in part of that weight.", "The empty d shell of Sr is projected on for the shares, and not for the counts.", "The d shell of Sr is wide enough to take in part of the neighbours' states, so its weight in the filled states can be too high.", "The remaining notes are on the crystal's structure and ground state.", "r²SCAN can choose the wrong magnetic order, or give one to a crystal that really has none."], "caution": "The crystal's structure or ground state is in some doubt; see the notes after the results.", "structure": {"cell": {"a": 8.948, "c": 10.621}, "sites": [["Sr", "4a", 0, 0, 0.25], ["Rh", "8h", 0.1573, 0.6573, 0], ["F", "4d", 0, 0.5, 0], ["F", "8h", 0.3017, 0.8017, 0], ["F", "32m", 0.0551, 0.2339, 0.3746]], "relaxed_in": "r²SCAN", "starting_structure": "a calculated one from the Alexandria database"}, "values": {"filled_shells": {"Rh 4d": {"electrons_per_atom": 6.5, "centre_eV": -4.1, "lower_mark_eV": -6.8, "upper_mark_eV": -0.3}, "F 2p": {"electrons_per_atom": 5.5, "centre_eV": -3.66, "lower_mark_eV": -6.1, "upper_mark_eV": -1.8}}, "shares_within_0.3_eV_of_the_valence_band_top_percent": {"Rh 4d": 57, "F 2p": 41, "Sr 4d": 1, "the rest": 1}, "shares_within_0.3_eV_of_the_conduction_band_bottom_percent": {"Rh 4d": 59, "F 2p": 39, "Sr 4d": 1, "the rest": 1}, "shares_of_the_highest_filled_state_percent": {"Rh 4d": 54, "F 2p": 44, "the rest": 2}, "shares_of_the_lowest_empty_state_percent": {"Rh 4d": 59, "F 2p": 38, "Sr 4d": 1, "the rest": 2}, "other_spins_edge_below_the_valence_band_top_eV": 0.4, "other_spins_edge_above_the_conduction_band_bottom_eV": 1.77, "top_and_bottom_have_opposite_spins": false}, "ground_state": {"method": "r²SCAN", "program": "our DFT code", "energy_above_hull_meV_per_atom": 20, "magnetic_order": "ferromagnetic", "kind_of_order_is_decided_in_this_method": false}, "notes_on_the_results": {"notes": ["The remaining notes are on the crystal's structure and ground state.", "The magnetic order is undecided, since no other order was obtained on this structure.", "A distortion to a lower symmetry shifts atoms by up to 0.06 Å, which is averaged out in the structure that is given.", "Without a U, the gap in r²SCAN of a compound with moments on an open d shell can be several times too narrow.", "The ground state leaves out spin–orbit coupling, which is strong on Rh, and can change or remove the moments, and with them the order and any gap."]}, "run_times": {"this_property": ["Our DFT code, r²SCAN single point with density of states, 2 runs (28 atoms, 5×5×5 k-mesh, 9×9×9 k-mesh for the density of states, spin-polarised): 4.0 to 4.6 min each on 16 vCPUs (AMD EPYC).", "Of these, the runs added for the analysis of the shells (methods run: r²SCAN) used 73 vCPU-minutes.", "Of these, the runs added for the analysis of the band edges (methods run: r²SCAN) used 64 vCPU-minutes.", "A calculation may also rest on runs that weren't added for it."]}}